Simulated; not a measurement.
{"material": "amorphous Hf₅₆Sc₂₅Si₁₁Al₈ oxide", "family": "amorphous high-κ oxides", "design": {"base": "Hf", "second": "Sc", "second_percent": 25, "third": "Al", "third_percent": 8, "fourth": "Si", "fourth_percent": 11, "nitrogen": 0}, "nominal_atomic_percent": {"Al": 2.82, "Hf": 19.75, "O": 64.73, "Sc": 8.82, "Si": 3.88}, "method": "One cell of this glass, which learned potentials quenched from the melt and DFT then relaxed. One cell's values scatter about the glass's. Springs kept the hot anions from pairing. So fast a quench leaves more disorder than a real glass has, and the composition may really crystallise or unmix. VASP then calculated the cells in r²SCAN+rVV10 at one k-point, without spin. A cell counts as relaxed if no force is over 0.15 eV/Å. A learned potential proposes how the ions follow a strain or a field, and directions in which it slides are pinned. That can leave one cell's modulus a fifth too high. The moduli are Voigt's averages, an upper bound. Neighbours are counted within 1.32 times the cation's usual distance to its three nearest anions, and their means are over the cations. The mean bond length averages each kind of bond's median. The formation energy is from the elements' crystals and molecules, whose runs had their own cutoff and k-meshes, with no correction. The electrons' responses are plain r²SCAN's. The spectrum is of independent electrons on a finer mesh, with the empty bands raised by HSE06's shift. Tauc's line is fitted where α is 30,000 to 200,000 per cm, and no gap is given where it ends well below the cells' lowest transitions. The index is at 633 nm, from ε∞ in a finite field, with that spectrum's dispersion.", "check_against_measurements": {"summary": "Against measurements on dense films and bulk glasses of oxides and oxynitrides, this method's mean error, and its root-mean-square error in a change, were: density 1% low and 5% (45 cases); Young's modulus 18% low and 21% (29 cases); index 1% high and 3% (34 cases); dielectric constant κ 3% low and 37% (76 cases); Tauc gap 13% low and 23% (31 cases, and 1 with no value). Over amorphous materials of all sorts, they were 1% high and 2% for 50 bond lengths, and 1% high and 13% for 53 coordination numbers. No formation energy or thermal conductivity was compared.", "properties": {"density": {"bar": "met", "least_change_taken_as_resolved": "12%"}, "Young's modulus": {"bar": "missed, with an error in a change of 21% (23% among films), against a bar of 11% and 64% for predicting no change", "least_change_taken_as_resolved": "26%"}, "refractive index": {"bar": "missed, with an error in a change of 4.1% among films, against a bar of 3.5% and 19% for predicting no change", "least_change_taken_as_resolved": "7%"}, "dielectric constant κ": {"bar": "missed, with an error in a change of 37% (45% among films), against a bar of 15% and 90% for predicting no change", "least_change_taken_as_resolved": "57%"}, "Tauc gap": {"bar": "missed, with an error in a change of 23%, against a bar of 9% and 39% for predicting no change", "least_change_taken_as_resolved": "26%"}, "mean bond length": {"bar": "missed, with an error in a change of 2.7% among films, against a bar of 2% and 22% for predicting no change", "least_change_taken_as_resolved": "4%"}, "mean coordination number": {"bar": "missed, with an error in a change of 13% (15% among films), against a bar of 10% and 69% for predicting no change", "least_change_taken_as_resolved": "17%"}}}, "atoms_in_the_cell": {"Al": 3, "Hf": 20, "O": 66, "Sc": 9, "Si": 4}, "density_g_per_cm3": 7.069, "mean_coordination": 5.806, "mean_bond_length_angstrom": 2.043, "formation_energy_ev_per_atom": -3.608, "static_dielectric_constant": 18.83, "refractive_index": 2.021, "tauc_gap_ev": 5.504, "electronic_dielectric_constant": 3.972, "hse06_gap_between_levels_at_gamma_ev": 5.055, "failures": ["It gave no elastic constants. They came out unstable, which this method's noise can cause."], "structure_from_the_learned_potential": {"cubic_cell_side_angstrom": 10.736, "positions_angstrom": {"Al": [[1.596, 10.222, 8.806], [0.841, 1.816, 7.408], [9.054, 6.867, 6.964]], "Hf": [[4.537, 4.17, 0.01], [7.141, 8.329, 4.48], [5.641, 10.687, 6.874], [10.342, 4.603, 1.773], [2.137, 7.391, 1.506], [4.579, 0.179, 10.456], [5.935, 5.872, 7.252], [10.478, 4.852, 8.925], [2.082, 0.277, 2.54], [7.786, 5.748, 10.55], [2.959, 4.406, 7.79], [6.595, 3.322, 5.214], [6.458, 2.739, 8.495], [0.455, 9.287, 6.304], [1.519, 2.367, 10.734], [8.645, 0.426, 5.323], [9.97, 8.062, 10.17], [2.75, 7.442, 9.033], [1.091, 5.925, 4.803], [3.538, 9.009, 4.394]], "O": [[9.234, 2.792, 1.835], [7.421, 7.491, 0.73], [7.868, 4.662, 4.405], [4.049, 3.672, 1.852], [6.155, 0.468, 1.067], [7.412, 7.019, 6.27], [1.101, 1.26, 9.166], [8.257, 5.098, 1.836], [2.656, 2.516, 7.235], [9.581, 8.754, 1.219], [6.519, 6.812, 9.072], [1.779, 10.307, 4.498], [5.195, 8.045, 5.056], [5.597, 2.533, 10.482], [5.874, 2.021, 6.643], [6.067, 2.238, 3.668], [3.861, 7.591, 2.631], [9.054, 6.365, 8.739], [9.712, 8.445, 7.307], [8.706, 0.507, 1.068], [8.406, 2.398, 5.551], [7.862, 1.411, 9.304], [1.485, 3.652, 1.776], [2.772, 3.645, 9.845], [3.009, 1.041, 0.728], [10.66, 9.785, 9.412], [10.705, 3.637, 10.527], [6.696, 10.435, 4.829], [1.454, 9.11, 2.215], [1.66, 8.516, 7.744], [0.69, 2.179, 5.612], [5.132, 0.803, 8.688], [8.585, 7.064, 3.538], [5.177, 4.898, 5.59], [2.742, 7.257, 4.92], [0.351, 7.832, 4.895], [0.657, 6.477, 2.464], [10.064, 0.318, 6.8], [2.683, 2.106, 3.547], [7.624, 10.586, 7.061], [7.756, 3.861, 9.905], [0.525, 1.116, 1.475], [3.947, 6.403, 7.783], [3.951, 10.3, 2.815], [6.196, 6.348, 3.199], [7.957, 9.082, 9.516], [1.993, 4.909, 6.181], [5.896, 5.454, 0.596], [3.59, 6.715, 0.123], [4.103, 10.588, 5.595], [6.572, 9.074, 2.657], [3.066, 9.618, 9.66], [5.644, 8.928, 7.916], [10.159, 5.624, 6.363], [9.904, 5.944, 0.162], [1.719, 0.131, 7.104], [2.761, 4.933, 3.675], [5.583, 8.983, 10.541], [7.153, 4.27, 7.245], [4.978, 4.264, 8.575], [1.191, 7.672, 10.461], [1.543, 5.673, 8.743], [9.014, 9.25, 4.658], [10.507, 3.253, 7.763], [10.627, 4.499, 3.854], [9.692, 0.72, 3.544]], "Sc": [[10.179, 8.321, 3.15], [10.015, 3.622, 5.629], [5.776, 0.388, 3.093], [5.466, 7.294, 1.333], [4.333, 6.161, 4.265], [2.543, 1.339, 5.54], [7.577, 2.129, 0.43], [8.956, 10.642, 8.502], [7.57, 9.514, 0.977]], "Si": [[6.442, 8.441, 9.212], [9.735, 1.266, 2.059], [2.759, 3.575, 2.801], [7.716, 5.716, 3.227]]}}, "structure_relaxed_by_dft": {"cubic_cell_side_angstrom": 10.706, "positions_angstrom": {"Al": [[1.604, 10.175, 8.774], [0.778, 1.744, 7.349], [9.009, 6.846, 6.973]], "Hf": [[4.474, 4.276, 0.001], [7.146, 8.329, 4.527], [5.628, 10.686, 6.863], [10.319, 4.554, 1.772], [2.131, 7.312, 1.501], [4.57, 0.175, 10.439], [5.873, 5.883, 7.232], [10.373, 4.783, 8.933], [2.106, 0.264, 2.507], [7.777, 5.746, 10.533], [2.9, 4.372, 7.752], [6.581, 3.339, 5.201], [6.418, 2.788, 8.479], [0.391, 9.25, 6.301], [1.515, 2.336, 10.68], [8.623, 0.435, 5.351], [9.957, 8.028, 10.095], [2.709, 7.39, 8.997], [1.072, 5.913, 4.769], [3.518, 8.968, 4.373]], "O": [[9.179, 2.751, 1.894], [7.436, 7.494, 0.729], [7.863, 4.685, 4.417], [4.06, 3.707, 1.838], [6.162, 0.504, 1.06], [7.38, 7.031, 6.276], [1.109, 1.24, 9.109], [8.264, 5.104, 1.845], [2.626, 2.481, 7.19], [9.582, 8.735, 1.2], [6.471, 6.796, 9.061], [1.782, 10.278, 4.452], [5.188, 8.015, 5.036], [5.596, 2.639, 10.45], [5.869, 2.032, 6.626], [6.048, 2.242, 3.669], [3.863, 7.57, 2.606], [9.001, 6.345, 8.736], [9.693, 8.395, 7.405], [8.74, 0.531, 0.864], [8.392, 2.402, 5.515], [7.785, 1.447, 9.252], [1.499, 3.638, 1.748], [2.746, 3.62, 9.791], [3.013, 1.051, 0.724], [10.651, 9.766, 9.408], [10.636, 3.56, 10.517], [6.703, 10.41, 4.852], [1.487, 9.054, 2.205], [1.629, 8.459, 7.728], [0.646, 2.114, 5.542], [5.096, 0.829, 8.682], [8.587, 7.101, 3.543], [5.148, 4.882, 5.57], [2.759, 7.2, 4.899], [0.4, 7.834, 4.865], [0.642, 6.448, 2.467], [10.039, 0.367, 6.863], [2.708, 2.091, 3.518], [7.614, 10.559, 7.076], [7.815, 3.875, 9.842], [0.533, 1.117, 1.496], [3.881, 6.38, 7.713], [3.972, 10.237, 2.771], [6.211, 6.359, 3.196], [7.916, 9.077, 9.501], [1.918, 4.842, 6.142], [5.924, 5.45, 0.628], [3.563, 6.533, 0.11], [4.12, 10.574, 5.537], [6.621, 9.085, 2.678], [3.065, 9.569, 9.646], [5.604, 8.921, 7.905], [10.104, 5.636, 6.318], [9.91, 5.907, 0.152], [1.713, 0.08, 7.052], [2.745, 4.919, 3.659], [5.556, 8.954, 10.542], [7.129, 4.3, 7.219], [4.937, 4.31, 8.535], [1.2, 7.642, 10.445], [1.476, 5.623, 8.718], [9.062, 9.197, 4.848], [10.476, 3.216, 7.724], [10.6, 4.462, 3.83], [9.511, 0.501, 3.417]], "Sc": [[10.174, 8.388, 3.144], [10.001, 3.622, 5.611], [5.769, 0.388, 3.096], [5.5, 7.286, 1.355], [4.335, 6.135, 4.223], [2.536, 1.324, 5.512], [7.541, 2.176, 0.42], [8.925, 10.664, 8.557], [7.594, 9.512, 0.978]], "Si": [[6.409, 8.426, 9.199], [9.683, 1.209, 1.997], [2.767, 3.562, 2.78], [7.735, 5.738, 3.233]]}}, "run_times": ["melt and quench on the learned potential PET-MAD-S 1.6 (with VASP's single points, to correct its pressure), 6 runs (102 atoms): 6,053 to 8,223 s each on 4 vCPUs (AMD EPYC).", "r²SCAN+rVV10 relaxation in VASP, 6 runs (102 atoms): 467 to 1,514 s each on 16 vCPUs (AMD EPYC, Intel Xeon).", "r²SCAN response to a field in VASP, 4 runs (102 atoms): 1,597 to 8,018 s each on 16 vCPUs (AMD EPYC, Intel Xeon).", "r²SCAN+rVV10 force constants in VASP, 4 runs (102 atoms): 983 to 1,136 s each on 16 vCPUs (AMD EPYC, Intel Xeon).", "r²SCAN+rVV10 elastic constants in VASP, 5 runs (102 atoms): 1,071 to 1,637 s each on 16 vCPUs (AMD EPYC).", "HSE06 levels in VASP, 4 runs (102 atoms): 271 to 306 s each on 16 vCPUs (AMD EPYC).", "r²SCAN optical spectrum in VASP, 4 runs (102 atoms): 584 to 1,031 s each on 16 vCPUs (AMD EPYC).", "r²SCAN+rVV10 elastic constants in VASP, with no result: 1,623 s on 16 vCPUs (AMD EPYC)."]}